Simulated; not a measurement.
{"formula": "Ir3Si4", "space_group": "Pnma", "property": "core-level shift in X-ray photoemission", "of": {"line": "Si 2p", "reference": "silicon, in space group 227"}, "method": {"name": "r²SCAN without spin–orbit coupling, with a core electron lifted to the Fermi level on one atom in a supercell of 112 atoms, and the valence electrons relaxed (ΔSCF). Our own script subtracts the reference crystal's result", "program": "VASP 6.6.1, with our DFT code and pydefect 0.10.1 for a charged supercell's images", "known_error": "In our tests on 43 lines of metals it missed the measured shifts by 0.3 eV on average, and Pd's and Pt's in intermetallics were about 0.6 too high."}, "notes": ["The reference is counted from its valence band's top, so the shift is higher than it would be from its Fermi level, by up to its gap. The reference's hole is corrected for its periodic images, and that is subtracted with it.", "The sites of Si are numbered as the structure lists them, and a value without a site is the mean over its atoms.", "A positive shift is a higher binding energy than the reference's. The initial-state part is from the level's depth in the ground state, and the screening part is positive where the hole is screened less well than in the reference. Satellites, vibrations and surfaces are left out.", "The level's depth is from the crystal's own cell, and the screening part from two runs of the supercell with the same settings, with the hole and without. There the hole's atom is a species of its own, and the others may have softer PAW files.", "The reference was calculated at its measured structure."], "structure": {"cell": {"a": 18.9, "b": 3.7, "c": 5.808}, "sites": [["Ir", "4c", 0.0314, 0.25, 0.1964], ["Ir", "4c", 0.1762, 0.25, 0.0012], ["Ir", "4c", 0.3262, 0.25, 0.1069], ["Si", "4c", 0.1437, 0.25, 0.3885], ["Si", "4c", 0.2699, 0.25, 0.7175], ["Si", "4c", 0.4092, 0.25, 0.4227], ["Si", "4c", 0.4503, 0.25, 0.9737]], "relaxed_in": "r²SCAN", "starting_structure": "a calculated one from the Materials Project"}, "values": {"binding_energy_from_the_fermi_level_eV": 99.92, "binding_energy_shift_eV": 1.13, "initial_state_part_eV": 1.28, "screening_part_eV": -0.15, "binding_energy_from_the_fermi_level_by_site_eV": {"Si1": 99.79, "Si2": 99.77, "Si3": 99.73, "Si4": 100.38}, "binding_energy_shift_by_site_eV": {"Si1": 1.0, "Si2": 0.98, "Si3": 0.94, "Si4": 1.58}, "initial_state_part_by_site_eV": {"Si1": 1.05, "Si2": 1.17, "Si3": 1.17, "Si4": 1.74}, "screening_part_by_site_eV": {"Si1": -0.05, "Si2": -0.19, "Si3": -0.22, "Si4": -0.16}, "counted_from": "the Fermi level", "reference_counted_from": "the valence band's top"}, "ground_state": {"method": "r²SCAN", "program": "our DFT code", "energy_above_hull_meV_per_atom": 0, "magnetic_order": "none"}, "run_times": {"this_property": ["Our DFT code, r²SCAN DFPT permittivity and Born charges with their ground state (2 atoms, 9×9×9 k-mesh, 10×10×10 k-mesh for the field's response in a reduced basis): 9 s on 4 vCPUs (Intel Xeon).", "pydefect, image-charge correction: 2 s on 4 vCPUs (AMD EPYC).", "Its runs, timed or not, include those on its reference."]}}